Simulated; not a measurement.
{"formula": "Sc5PtZn4", "space_group": "P4/mmm", "property": "optical response and colour of a metal", "method": {"name": "r²SCAN", "program": "dft", "known_error": "In our tests on 21 metals, its reflectance near 633 nm missed the measured one by 4 percentage points in the median, but by 19 to 28 in copper, TiN and AuAl₂, and in an earlier test by 38 in VN."}, "notes": ["The spectrum is that of independent particles, without local fields or spin–orbit coupling. The free electrons' damping isn't calculated, but taken as 0.1 eV. The transitions between bands are smeared by 0.1 eV, and their lifetimes, which would smooth peaks and dips, are left out.", "A reflectance is a flat surface's at normal incidence, and the colour is that of its mirror reflection in daylight. They and ε are means over polarisations. The film is free-standing and has that mean ε, and the sunlight is AM1.5G. The sphere is far smaller than the wavelength, and a value for a range is a mean over photon energy.", "The lowest plasmon is taken as the first energy at which ε₁ rises through zero with an ε₂ under 2, or under 5 if that zero is sharp. The strongest peak of energy loss can lie far higher. Over 8 eV ε₁ often grazes zero, so the plasmon can be many eV wide, and another zero could have counted. Its energy hasn't been tested against measurement."], "structure": {"cell": {"a": 3.33, "c": 16.498}, "sites": [["Sc", "1a", 0, 0, 0], ["Sc", "2g", 0, 0, 0.2022], ["Sc", "2g", 0, 0, 0.4041], ["Pt", "1d", 0.5, 0.5, 0.5], ["Zn", "2h", 0.5, 0.5, 0.1012], ["Zn", "2h", 0.5, 0.5, 0.301]], "relaxed_in": "r²SCAN", "starting_structure": "a calculated one from the Alexandria database"}, "values": {"unscreened_plasma_energy_of_free_electrons_eV": 4.37, "least_unscreened_plasma_energy_over_polarisations_eV": 3.73, "polarisation_of_plasmon_and_onset": "across c", "lowest_plasmon_eV": 13.02, "interband_onset_eV": null, "reflectance_percent": {"450 nm": 42, "550 nm": 47, "633 nm": 49, "650 nm": 50}, "permittivity_at_633_nm": {"ε1": -0.62, "ε2": 14}, "interband_ε2": {"0.5 eV": 20, "0.75 eV": 7.9, "1 eV": 16, "1.25 eV": 19, "1.5 eV": 19, "2 eV": 14, "3 eV": 9.5, "5 eV": 9.8}, "plasmonic_quality_−ε1/ε2_at_633_nm": 0.04, "colour_CIELAB": {"L*": 74, "a*": 0, "b*": 6, "C*": 6}, "sunlight_absorbed_by_an_opaque_piece_percent": 47, "daylight_through_a_10_nm_film_percent": 33, "width_of_hyperbolic_range_eV": 0.0, "absorption_of_a_small_sphere_in_water_um2_per_um3": {"400 to 700 nm": 20, "700 to 1350 nm": 7.7}, "mean_interband_ε2_from_800_to_2500_nm": 15}, "ground_state": {"method": "r²SCAN", "program": "dft", "energy_above_hull_meV_per_atom": 12, "magnetic_order": "none"}, "notes_on_the_results": {"notes": ["The free electrons' plasma energy is 4.37 eV (4.7 across c and 3.7 along c). The plasmon is given for light polarised across c, where the crystal conducts best. That polarisation's ε₁ first rises through zero at 1.39 eV, but with an ε₂ of 18 that is too damped to count as a plasmon. The lowest zero that is sharp, or has little loss, is the plasmon at 13.02 eV.", "Up to 8 eV, the mean ε₂ of the transitions between bands has local peaks of 19 at 1.5 eV, 11 at 4.8 eV and 11 at 6.0 eV. For light polarised across c, the ε₂ of the transitions between bands is already over 1 at 0.3 eV, the lowest energy that is looked at, so no onset is given. A clear window, in which it stays under 1 just above the plasmon, is looked for only where the plasmon lies under 5 eV.", "At 633 nm, depending on the polarisation, it reflects 48% across c and 52% along c, a contrast of 4 points.", "The absorption of a small sphere of it in water has no strong, clear peak between 0.5 and 5 eV, but rises to 49 μm² per μm³ by 5 eV. The sphere's plasmon needs ε₁ near −3.5 and a small ε₂.", "From 2.02 eV to 2.41 eV, ε₁ is negative for one polarisation and positive for another, and that is the widest of several such stretches. But to count as hyperbolic it has to be larger in size than ε₂ in both, and no such range is 0.05 eV wide. Within that stretch it comes nearest at 2.13 eV, where ε is 0.25 + 13i across c and −1.5 + 14i along c."]}, "run_times": {"this_property": ["r²SCAN single point with independent-particle optics (10 atoms, 324 k-points, 162-point k-mesh for the optics, 148 bands, k·p interpolation between the k-points): 73 s on 4 vCPUs (AMD EPYC)."]}}